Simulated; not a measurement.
{"formula": "TiFe4P2", "space_group": "P4_2/mnm", "property": "magnetic ordering temperature, exchange couplings and magnons", "method": {"name": "r²SCAN linear response, with a classical Monte Carlo", "program": "The DFT code and UppASD 6.0.2"}, "notes": ["The spins are turned slightly, with all the electrons free to relax, and the energy is mapped on E = −Σ J e·e over pairs of unit vectors, so a positive J favours parallel spins.", "The Curie–Weiss temperature is much rougher than an ordering temperature, and can have the wrong sign where couplings compete.", "A coupling's neighbours are the number of such pairs that an atom of its first site has, on average.", "The remaining notes are on the crystal's structure and ground state.", "r²SCAN puts the magnetic metals Cr, Fe and Co too low in energy beside many of their compounds, so one that has been made can seem unstable, most of all where that element is among its competing phases.", "r²SCAN can give a metal moments that are too large, or that the real one lacks, and can choose the wrong order."], "caution": "Some of these results are doubtful; see the notes after them.", "values": {"curie_temperature_K": 726, "mean_field_temperature_K": 1310, "curie_weiss_temperature_K": 1310, "model_keeps_the_order": true, "magnon_bandwidth_meV": 567, "spin_wave_stiffness_meV_Å2": 305, "exchange_stiffness_pJ_per_m": 13, "mean_spins_with_what_they_induce_μB": {"Fe": 2.29}, "chief_couplings": [{"pair": "Fe–Fe", "distance_Å": 2.43, "neighbours": 1, "J_meV": 166.7}, {"pair": "Fe–Fe", "distance_Å": 2.54, "neighbours": 4, "J_meV": 46.7}, {"pair": "Fe–Fe", "distance_Å": 2.56, "neighbours": 1, "J_meV": -0.37}, {"pair": "Fe–Fe", "distance_Å": 3.57, "neighbours": 2, "J_meV": -2.9}, {"pair": "Fe–Fe", "distance_Å": 4.1, "neighbours": 4, "J_meV": 2.5}, {"pair": "Fe–Fe", "distance_Å": 4.32, "neighbours": 2, "J_meV": -10.3}, {"pair": "Fe–Fe", "distance_Å": 4.47, "neighbours": 4, "J_meV": 9.4}, {"pair": "Fe–Fe", "distance_Å": 4.95, "neighbours": 2, "J_meV": -15.0}, {"pair": "Fe–Fe", "distance_Å": 5.54, "neighbours": 2, "J_meV": -10.9}, {"pair": "Fe–Fe", "distance_Å": 6.08, "neighbours": 1, "J_meV": 11.5}]}, "structure": {"cell": {"a": 6.938, "c": 3.568}, "sites": [["Ti", "2a", 0, 0, 0], ["Fe", "8i", 0.1601, 0.5922, 0], ["P", "4f", 0.296, 0.296, 0]], "relaxed_in": "r²SCAN", "starting_structure": "a calculated one from the Alexandria database"}, "ground_state": {"method": "r²SCAN", "program": "dft", "energy_above_hull_meV_per_atom": 96, "magnetic_order": "ferromagnetic"}, "notes_on_the_results": {"notes": ["In this calculation it is a metal. The moment on Ti (0.15 μB) counts as induced, and not as a spin. Induced moments are by Hirshfeld's partitioning.", "All of one atom's couplings add up to: Fe +339 meV. The model fades them out between 12 and 24 Å, and each sum is of the faded ones, though the chief couplings are given whole.", "In the model this order is stable against every small turn, so no spiral, canting or other order lies lower.", "Couplings that oppose this order cancel 39% of those that favour it. The Monte Carlo's figure is sensitive to errors in that share.", "The magnons are from linear spin-wave theory without anisotropy. Their stiffness is the geometric mean of three principal values that run from 240 to 350 meV Å². The higher magnons would be broadened by the electrons' spin flips.", "The response is on a k-mesh of 500 points, with a smearing of 0.1 eV.", "A metal's distant couplings converge slowly. In our test on 142 metals of up to 16 atoms, by the force theorem, a k-mesh 1.5 times as fine, with the couplings faded out by 36 Å, changed the mean-field temperature by a median 1%. It changed those stiffnesses and magnon speeds that we would give as values by a median 3%, and one in ten by over 14%, and it reversed the order's stability against small turns in 9 of the metals."]}, "run_times": {"this_property": ["r²SCAN single point (14 atoms, 80 k-points, spin-polarised, light settings): 11 s on 4 vCPUs (Intel Xeon).", "r²SCAN single point with exchange couplings (14 atoms, 500 k-points, spin-polarised): 11 min on 8 vCPUs (Intel Xeon).", "UppASD, classical Heisenberg Monte Carlo temperature scan with the model's ground state and spin waves (8 spins and 10,780 couplings per cell, supercells of some thousands of spins): 11 min on 4 vCPUs (AMD EPYC).", "Together these used 2.2 vCPU-hours."]}}